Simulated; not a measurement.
{"formula": "BaCoIn3", "space_group": "Pm-3m", "property": "relaxed structure and formation energy", "method": {"name": "r²SCAN", "program": "dft", "known_error": "On magnetic metals in our tests, it missed measured formation enthalpies by 0.08 eV per atom and volumes by 2% on average. Its competing phases and elements may have used any of our builds. Put on one zero, their energies agreed within 0.13 meV per atom in nine of ten, but about one magnetic run in fifty ended in another state."}, "notes": ["A learned potential took the relaxation's first steps, and DFT finished it. No distortion of lower symmetry was looked for, except any that an order of spins or orbitals brings, so the crystal may be unstable against one.", "The hull is built from a list of measured and predicted phases of these elements, in the same method. Most of those were relaxed by a learned potential and then loosely by DFT, which in a few left the potential's cell as it was.", "In our tests the cohesive energies of 22 transition metals missed by 0.4 eV per atom on average, and a compound carries its elements' errors in proportion.", "The states at the Fermi level are averaged over about 0.1 eV.", "Our list of phases has no other structure of this formula, so none was compared.", "r²SCAN puts the magnetic metals Cr, Fe and Co too low in energy beside many of their compounds, so one that has been made can seem unstable, most of all where that element is among its competing phases. In our tests, the formation energies of CoSb, Co₂P, Zr₂Co, HfCo₂, FeGe, FeSi and Cr₃Si lay about 0.1 to 0.2 eV per atom above measured ones, but those of Pt's alloys with Cr or Fe (CrPt₃, FePt, FePt₃ and Fe₃Pt) lay about as far below.", "r²SCAN can give a metal moments that are too large, or that the real one lacks, and can choose the wrong order."], "caution": "Some of these results are doubtful; see the notes after them.", "structure": {"cell": {"a": 5.055}, "sites": [["Ba", "1a", 0, 0, 0], ["Co", "1b", 0.5, 0.5, 0.5], ["In", "3c", 0, 0.5, 0.5]], "relaxed_in": "r²SCAN", "before_relaxation": {"source": "a calculated one from the Alexandria database", "space_group": "Pm-3m", "cell": {"a": 5.076}, "sites": [["Ba", "1a", 0, 0, 0], ["Co", "1b", 0.5, 0.5, 0.5], ["In", "3c", 0, 0.5, 0.5]]}}, "values": {"formation_energy_eV_per_atom": -0.277, "energy_above_hull_meV_per_atom": 176, "cohesive_energy_eV_per_atom": 3.07, "band_gap_eV": 0.0, "states_at_fermi_level_per_eV_per_atom": 0.28, "unenhanced_sommerfeld_coefficient_mJ_per_K2_per_mol_of_atoms": 0.65, "density_g_per_cm3": 6.95, "volume_Å3_per_atom": 25.84, "magnetic_order": "antiferromagnetic", "kind_of_order_is_decided_in_this_method": true, "net_moment_μB_per_formula_unit": 0.0, "dimensions_of_bonding": 3, "is_polar": false, "nearest_neighbours_Å": {"Co–In": 2.53, "Ba–In": 3.57}, "neighbours": {"Ba": "12 In at 3.57 Å [cuboctahedron]", "Co": "6 In at 2.53 Å [octahedron]", "In": "2 Co at 2.53 Å (180° apart), 4 Ba at 3.57 Å and 8 In at 3.57 Å"}, "lowest_mixture_of_other_formulas": [{"formula": "BaIn4", "space_group": "I4/mmm", "share_of_atoms": 0.5, "formation_energy_eV_per_atom": -0.513, "structure_is_from": "the Materials Project"}, {"formula": "BaIn2", "space_group": "Imma", "share_of_atoms": 0.3, "formation_energy_eV_per_atom": -0.655, "structure_is_from": "the Materials Project"}, {"formula": "Co", "share_of_atoms": 0.2}], "energy_above_that_mixture_meV_per_atom": 176}, "notes_on_the_results": {"notes": ["The formation energy is relative to bcc Ba, ferromagnetic fcc Co (lower in r²SCAN than its usual form) and tetragonal In.", "In its magnetic order, a distortion strains the crystal by up to 0.2%, which is averaged out in the structure that is given.", "It has no gap, as the valence and conduction bands overlap, by at least 0.53 eV."]}, "run_times": {"relaxation_and_ground_state": ["The learned potential PET-OMat, first guess at the structure, which DFT may not use (5 atoms): 8 s on 4 vCPUs (Intel Xeon).", "r²SCAN single point, 8 runs: from 6 s (5 atoms, 256 k-points, light settings) to 29 s (10 atoms, 128 k-points, spin-polarised, light settings) on 4 vCPUs (Intel Xeon), summing to 2.2 min.", "r²SCAN single point (10 atoms, 384 k-points, spin-polarised): 5 s on 16 vCPUs (AMD EPYC).", "r²SCAN relaxation, 2 runs (5 atoms, 500 k-points, spin-polarised, 3 steps): 17 to 29 s each on 4 vCPUs (Intel Xeon).", "r²SCAN relaxation (10 atoms, 384 k-points, spin-polarised, 4 steps): 22 s on 16 vCPUs (Intel Xeon).", "r²SCAN single point with band energies, 4 runs (10 atoms, 384 k-points, spin-polarised): from 6 s (bands at 21 k-points) to 33 s (bands at 270 k-points) on 16 vCPUs, summing to 58 s.", "Together these used 35 vCPU-minutes."]}}